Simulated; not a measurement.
{"formula": "Y2CoIr", "space_group": "Fm-3m", "property": "altermagnetism and spin splitting", "method": {"name": "r²SCAN", "program": "dft", "known_error": "Its classing of a given order agreed with a second analysis for all 137 antiferromagnets in our tests, so it is as sure as the calculated order and structure."}, "notes": ["The values leave out spin–orbit coupling.", "The remaining notes are on the crystal's structure and ground state.", "r²SCAN puts the magnetic metals Cr, Fe and Co too low in energy beside many of their compounds, so one that has been made can seem unstable, most of all where that element is among its competing phases.", "r²SCAN can give a metal moments that are too large, or that the real one lacks, and can choose the wrong order."], "caution": "The crystal's structure or ground state is in some doubt; see the notes after the results.", "values": {"is_altermagnet": false, "largest_spin_moment_within_a_sphere_μB": 1.53}, "structure": {"cell": {"a": 6.813}, "sites": [["Y", "8c", 0.25, 0.25, 0.25], ["Co", "4a", 0, 0, 0], ["Ir", "4b", 0.5, 0.5, 0.5]], "relaxed_in": "r²SCAN", "starting_structure": "a calculated one from the Alexandria database"}, "ground_state": {"method": "r²SCAN", "program": "dft", "energy_above_hull_meV_per_atom": 54, "magnetic_order": "antiferromagnetic"}, "notes_on_the_results": {"notes": ["In the calculated order, spins are opposed in 2/3 of the Co–Co pairs at 4.82 Å. The real crystal's pattern can be another.", "It isn't an altermagnet, since a translation takes one spin's atoms to the other's, which makes the two spins' bands the same at every k-point. None of the orders that were searched is one.", "The remaining notes are on the crystal's structure and ground state.", "In its magnetic order, a distortion strains the crystal by up to 0.2%, which is averaged out in the structure that is given."]}}